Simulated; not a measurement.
{"formula": "NbVO4", "space_group": "P2/c", "property": "refractive index and optical absorption", "method": {"name": "r²SCAN+U by independent particles, moved to HSE06's gap, without excitons, local fields, phonons or spin–orbit coupling", "program": "dft", "known_error": "We have no test on magnets, and in our tests on 54 other crystals with direct gaps over 1.2 eV, it missed the refractive index measured below the gap by 3% on average."}, "notes": ["In a magnet one shift for all transitions is crude, and those within an ion's own shell, which colour many such crystals, are missing.", "The onsets share the error of HSE06's gap. In our tests on seven magnetic oxides of Ti or V, HSE06's gap was 0.9 to 2.2 eV wider than the measured one.", "The remaining notes are on the crystal's structure and ground state.", "In our tests on oxides, the gap in r²SCAN with a U missed measured ones by 0.5 eV on average, and was about as often too wide as too narrow.", "r²SCAN+U can choose the wrong magnetic order, or give one to a crystal that really has none."], "values": {"refractive_index_at_long_wavelengths": 2.32, "electronic_permittivity": 5.36, "refractive_index_at_589_nm": 2.42, "refractive_index_at_589_nm_by_polarisation": {"along b": 2.34, "at 20° from c": 2.4, "at 22° from a": 2.5}, "birefringence_at_long_wavelengths": 0.127, "birefringence_at_589_nm": 0.164, "abbe_number": 15, "onset_of_direct_absorption_at_1_per_μm_eV": 2.95, "onset_above_band_gap_eV": 0.11, "onset_of_direct_absorption_at_10_per_μm_eV": 3.2, "direct_absorption_at_589_nm_per_μm": 0, "efficiency_of_an_ideal_solar_cell_0.5_μm_thick_by_direct_absorption_percent": 5.1}, "structure": {"cell": {"a": 4.655, "b": 5.588, "c": 5.044, "beta": 91.82}, "sites": [["Nb", "2e", 0, 0.1814, 0.25], ["V", "2f", 0.5, 0.6566, 0.25], ["O", "4g", 0.2245, 0.1164, 0.5816], ["O", "4g", 0.2696, 0.3831, 0.0891]], "relaxed_in": "r²SCAN+U (U = 1 eV on V)", "starting_structure": "a calculated one from the Open Quantum Materials Database"}, "ground_state": {"method": "r²SCAN+U", "program": "dft", "energy_above_hull_meV_per_atom": 0, "magnetic_order": "antiferromagnetic"}, "notes_on_the_results": {"notes": ["Every transition is moved up by 1.39 eV, which makes the least direct gap 2.90 eV, as in HSE06. The band gap in HSE06 is 2.84 eV, and without phonons nothing is absorbed between the two.", "The transition across r²SCAN+U's least direct gap is forbidden or nearly so: its Kane energy 2|p|²/m is under 0.01 eV. The first transition at that point whose mean Kane energy is 1 eV or more lies 2.52 eV higher.", "The polarisations' onsets lie close together: their spread, from where one reaches 1 per μm to where all do, is 0.04 eV.", "Up to 10 eV, the mean ε₂, smoothed, has peaks of 1.1 at 3.2 eV, 2.5 at 4.3 eV and 6.9 at 6.5 eV.", "Sunlight (AM1.5G) offers 2.8 mA/cm² above the band gap of 2.84 eV, of which a film 500 nm thick on a mirror, with no reflection at its front, absorbs 2.2 by direct transitions. With only the radiative loss of a perfect absorber with that gap, a film's efficiency would be 5.1%."]}, "run_times": {"this_property": ["HSE06 single point with band energies (24 atoms, 36 k-points, bands at 10 k-points, spin-polarised): 97 s on 16 vCPUs (AMD EPYC).", "r²SCAN+U single point with independent-particle optics, 2 runs (24 atoms, 150 k-points, spin-polarised): 39 s (1 k-point for the optics, 73 empty bands) and 18 min (102 empty bands) on 16 vCPUs (AMD EPYC).", "Together these used 5.3 vCPU-hours."]}}